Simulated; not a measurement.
{"conductor": "Ir (fcc)", "boundary": "Σ3 (441)/(225)[1-10] asymmetric tilt boundary", "disorientation_deg": 60.0, "series": ["The resistance of grain boundaries in Ir (fcc): the misorientation of the (111) twin, on other planes through [1-10]", "The resistance of the Σ3 (441)/(225)[1-10] asymmetric tilt boundary in cubic conductors"], "method": "Landauer transmission at zero bias between two semi-infinite perfect crystals, from plane-wave PAW DFT in our DFT code, in r²SCAN, PBEsol, LAK (the meta-GGA of Lebeda, Aschebrock and Kümmel) and PBEsol+SOC (with spin–orbit coupling), all on one structure. The junction's potential comes from a slab of 147 atoms, with about 15 Å or more of each crystal, k-points that span 38 Å or more, a Gaussian smearing of 0.1 eV and no search for lower electronic states. The program then solved that slab again with Fermi–Dirac occupations at 300 K, on k-points that it chose for an error of 1% in the resistance (174 inequivalent ones in r²SCAN, where the table of runs counts the first run's). Each crystal's potential comes from a bulk run of its own. The plane waves fade out smoothly around 570 eV in r²SCAN, 330 eV in PBEsol, 570 eV in LAK and 330 eV in PBEsol+SOC. The conductance per area, G, is averaged over the electrons' energies at 300 K, with the atoms at rest, and is summed over 241 inequivalent k-points in r²SCAN, which the program refined. With G₁ and G₂ the perfect crystals' ballistic conductances, the specific resistance is 1/G − (1/G₁ + 1/G₂)/2, a formula that takes the arriving electrons' directions to be randomised. 1 fΩ m² is 10⁻¹⁵ Ω m².", "structure_found_by": "The clean boundary is flat, ordered and at 0 K. 808 trials on interatomic potentials, ranked by the learned potential PET-MAD, proposed its forms. r²SCAN relaxed the best in a periodic bicrystal, whose boundaries are about 13 Å apart, and this is the lowest that ended soundly, or the simplest that ties with it. It was then set between two perfect crystals at r²SCAN's lattice, which were held at the offset of that bicrystal's grains, and r²SCAN relaxed the 19 Å between them again, in a slab with about 7 Å or more of each.", "tests": "On 15 ordered grain boundaries in 11 conductors, 25 Å of each crystal in the slab changed the resistance by at most 0.5%. Relaxing a region about 10 Å thicker around each of those boundaries changed its resistance by at most 2%. As a second code, SIESTA with TBtrans repeated 200 of our smaller ordered boundaries in PBEsol, on the same structures and by the same formula. Of those, 95 had a guest, and 183 were drawn at random. It gave no result on 2 more. Our DFT code's whole resistance differed from SIESTA's by a median 1.3%, and by at most 20%.", "lab_check": "This method missed its lab check. As a share of what measured polycrystals show for each boundary crossed, which is itself uncertain by up to twofold, the median resistance of clean coincidence boundaries was about 90% in Al, 20% in Cu and 20% in Ni. Against less certain measurements it was about 50% in Au and 80% in Mo. Aluminium's coherent twin resisted 9 times as much as in its one measurement, in each of two programs. Earlier studies by this method missed too, as real boundaries in bulk metals resisted more than the calculated ones.", "doubts": ["Some of these results are doubtful; see the notes after them."], "results": {"r²SCAN": {"specific_resistance_fOhm_m2": 0.279, "conductance_per_fOhm_m2": 1.289, "perfect_crystal's_ballistic_conductance_per_fOhm_m2": {"lower grain": 2.0, "upper grain": 2.03}, "percent_of_channels_reflected": {"lower grain": 35.6, "upper grain": 36.4}, "percent_that_must_reflect_for_want_of_a_channel_at_the_same_wavevector_of_this_cell": {"lower grain": 3.0, "upper grain": 5.0}, "program's_estimate_of_the_k_sum's_error_in_the_conductance_percent": 0.6}, "PBEsol": {"specific_resistance_fOhm_m2": 0.277, "conductance_per_fOhm_m2": 1.299, "perfect_crystal's_ballistic_conductance_per_fOhm_m2": {"lower grain": 2.02, "upper grain": 2.04}, "percent_of_channels_reflected": {"lower grain": 35.6, "upper grain": 36.4}, "percent_that_must_reflect_for_want_of_a_channel_at_the_same_wavevector_of_this_cell": {"lower grain": 4.0, "upper grain": 5.0}, "program's_estimate_of_the_k_sum's_error_in_the_conductance_percent": 0.6}, "LAK": {"specific_resistance_fOhm_m2": 0.289, "conductance_per_fOhm_m2": 1.259, "perfect_crystal's_ballistic_conductance_per_fOhm_m2": {"lower grain": 1.97, "upper grain": 1.99}, "percent_of_channels_reflected": {"lower grain": 36.0, "upper grain": 36.9}, "percent_that_must_reflect_for_want_of_a_channel_at_the_same_wavevector_of_this_cell": {"lower grain": 3.0, "upper grain": 5.0}, "program's_estimate_of_the_k_sum's_error_in_the_conductance_percent": 0.6}, "PBEsol+SOC": {"specific_resistance_fOhm_m2": 0.318, "conductance_per_fOhm_m2": 1.193, "perfect_crystal's_ballistic_conductance_per_fOhm_m2": {"lower grain": 1.91, "upper grain": 1.93}, "percent_of_channels_reflected": {"lower grain": 37.6, "upper grain": 38.2}, "percent_that_must_reflect_for_want_of_a_channel_at_the_same_wavevector_of_this_cell": {"lower grain": 4.0, "upper grain": 5.0}, "program's_estimate_of_the_k_sum's_error_in_the_conductance_percent": 0.7}}, "range_across_methods_as_percent_of_their_mean": 14.0, "resistivity_that_one_such_boundary_across_a_line_every_10_nm_would_add_uOhm_cm": {"r²SCAN": 2.79, "PBEsol": 2.77, "LAK": 2.89, "PBEsol+SOC": 3.18}, "copper_calculated_likewise": {"boundary": "Σ5 (210)[001] symmetric tilt boundary", "specific_resistance_fOhm_m2": {"r²SCAN": 0.142, "PBEsol": 0.14, "LAK": 0.146}, "this_boundary's_over_that": {"r²SCAN": 2.0, "PBEsol": 2.0, "LAK": 2.0}}, "the_boundary": {"about": "In r²SCAN, for the clean boundary in the periodic bicrystal. A bond joins atoms within 3.28 Å. An atom is disturbed if its neighbours lie, as a root mean square, over a tenth of the shortest bond from their places in either grain.", "lattice_constants_A": [3.845, 3.845, 3.845], "energy_J_m2": 0.932, "excess_volume_A3_per_A2": 0.18, "repeat's_area_A2": 42.5, "the_boundary's_plane_is": "no mirror or glide plane", "disturbed_atoms_per_nm2": 25.9, "net_bonds_missing_per_nm2": 9.4, "shortest_distances_A": {"bicrystal": {"Ir–Ir": 2.61}, "bulk": {"Ir–Ir": 2.72}}}, "its_electrons": {"method": "r²SCAN", "percent_reflected_at_0.15_eV_below_the_Fermi_level_at_it_and_0.15_eV_above": [37, 36, 35], "least_and_most_Bader_charge_e": {"between_the_crystals": {"Ir": [-0.04, 0.05]}, "in_the_lower_crystal": {"Ir": 0.0}}}, "structure": {"repeat_in_the_plane_A": [[2.7188, 0.0, 0.0], [0.0, 15.6184, 0.0]], "lower_crystal": {"fills_the_heights_below_A": 2.795, "vectors_A": [[-2.7188, 0.0, 0.0], [0.0, -15.6184, 0.0], [1.3594, 5.9161, 0.3347]], "atoms_A": [["Ir", 0.0, 7.809, 5.974]]}, "atoms_between_A": [["Ir", 1.359, 1.42, 2.959], ["Ir", 0.0, 7.344, 3.299], ["Ir", 1.359, 13.246, 3.622], ["Ir", 0.0, 3.555, 3.963], ["Ir", 1.359, 9.473, 4.321], ["Ir", 0.0, 15.376, 4.625], ["Ir", 1.359, 5.689, 4.966], ["Ir", 0.0, 11.594, 5.302], ["Ir", 1.359, 1.897, 5.622], ["Ir", 0.0, 7.814, 5.992], ["Ir", 1.359, 13.721, 6.295], ["Ir", 0.0, 4.031, 6.636], ["Ir", 1.359, 9.937, 7.006], ["Ir", 0.0, 0.239, 7.296], ["Ir", 1.359, 6.157, 7.646], ["Ir", 0.0, 12.058, 7.984], ["Ir", 1.359, 2.38, 8.298], ["Ir", 0.0, 8.28, 8.707], ["Ir", 1.359, 14.192, 8.947], ["Ir", 0.0, 4.527, 9.318], ["Ir", 1.359, 10.383, 9.696], ["Ir", 0.0, 0.711, 9.934], ["Ir", 1.359, 6.66, 10.359], ["Ir", 0.0, 12.486, 10.607], ["Ir", 1.359, 2.842, 10.955], ["Ir", 0.0, 8.83, 11.502], ["Ir", 1.359, 14.62, 11.592], ["Ir", 0.0, 4.967, 11.975], ["Ir", 0.0, 1.113, 12.584], ["Ir", 1.359, 12.125, 12.833], ["Ir", 1.359, 7.111, 13.018], ["Ir", 1.359, 3.203, 13.599], ["Ir", 0.0, 14.234, 13.878], ["Ir", 1.359, 9.689, 13.92], ["Ir", 0.0, 5.323, 14.604], ["Ir", 1.359, 0.735, 14.885], ["Ir", 0.0, 11.801, 15.116], ["Ir", 1.359, 7.403, 15.605], ["Ir", 0.0, 2.873, 15.904], ["Ir", 1.359, 13.967, 16.188], ["Ir", 0.0, 9.514, 16.429], ["Ir", 1.359, 5.007, 16.914], ["Ir", 0.0, 0.492, 17.208], ["Ir", 1.359, 11.626, 17.506], ["Ir", 0.0, 7.139, 17.888], ["Ir", 1.359, 2.624, 18.216], ["Ir", 0.0, 13.745, 18.534], ["Ir", 1.359, 9.272, 18.826], ["Ir", 0.0, 4.755, 19.229], ["Ir", 1.359, 0.254, 19.549], ["Ir", 0.0, 11.384, 19.862], ["Ir", 1.359, 6.893, 20.217], ["Ir", 0.0, 2.387, 20.556], ["Ir", 1.359, 13.509, 20.881], ["Ir", 0.0, 9.021, 21.194], ["Ir", 1.359, 4.517, 21.56], ["Ir", 0.0, 0.016, 21.886]], "upper_crystal": {"fills_the_heights_above_A": 22.055, "vectors_A": [[2.7188, 0.0, 0.0], [0.0, 15.6184, 0.0], [-1.3594, -4.4962, 0.3347]], "atoms_A": [["Ir", 1.359, 9.255, 18.875]]}}, "notes_on_the_results": {"doubts": ["In PBEsol+SOC: the program didn't reach its target for the k-points.", "In the transmission's longer slab r²SCAN leaves a force of 0.13 eV/Å on a relaxed atom."]}, "run_times": ["r²SCAN relaxation between two leads, in our DFT code (99 atoms): 15 s on one H200.", "r²SCAN transmission in our DFT code (147 atoms): 1,282 s on one H200.", "PBEsol transmission in our DFT code (147 atoms): 323 s on one H200.", "LAK transmission in our DFT code (147 atoms): 820 s on one H200.", "PBEsol+SOC transmission in our DFT code (147 atoms): 668 s on one H200."]}